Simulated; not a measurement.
{"formula": "BaCoO3", "space_group": "Cmcm", "property": "orbital make-up of the electronic states", "method": {"name": "r²SCAN+U (U = 2.3 eV on Co), with Löwdin's projections of the states", "program": "our DFT code", "known_error": "In our tests on eleven compounds of Cr to Ni, VASP's U, which acts on other orbitals than our DFT code's, gave the d states 1 to 9 points more of the valence edge, in one made the lowest empty state another band's, and moved the d states' centre up by up to 0.4 eV and the anion's p down by up to 0.6 in the five where those were compared, while another choice of orbitals often changes a share by 10 to 60% of itself."}, "notes": ["Our DFT code projects the states on free atoms' orbitals, made orthogonal by Löwdin's method, and our own script averages over energy, so counts and shares are approximate.", "A shell's centre is the mean energy of the middle 80% of its filled states, over all its element's atoms, and its marks are the means around their 10% and 90% points. Its count includes its share of the bonds, so a formally empty shell has one too.", "What a shell has below the lowest energy that is counted, as in the 2s bands of N, O and F, is left out, so its count can be short.", "Energies are from the valence-band top, and states are counted down to −12 eV, or −17 for Ba 5p. A shell may have gaps between its marks, so its centre is a mean and needn't be a level. Weight in a distant band can pull a mark far out, and the centre too.", "The U lowers the filled states of the shell that it acts on and raises the empty ones, so these figures depend on its size.", "The shares of the highest filled and the lowest empty state are means over any states that are degenerate with them. Those within 0.3 eV can differ, since a flatter band nearby can outweigh that state.", "The rest of the states lies in shells that aren't named, such as most elements' outer s, or in no orbital, as between the atoms. Most metals' empty p shells aren't projected on, so their neighbours' counts and shares take in part of that weight.", "The empty d shell of Ba is projected on for the shares, and not for the counts.", "The d shell of Ba is wide enough to take in part of the neighbours' states, so its weight in the filled states can be too high.", "These states are calculated without spin–orbit coupling, which would split Ba 5p.", "The remaining notes are on the crystal's structure and ground state.", "In our tests on oxides, the gap in r²SCAN with a U missed measured ones by 0.5 eV on average, and was about as often too wide as too narrow.", "r²SCAN+U can choose the wrong magnetic order, or give one to a crystal that really has none."], "caution": "The crystal's structure or ground state is in some doubt; see the notes after the results.", "values": {"filled_shells": {"Ba 5p": {"electrons_per_atom": 5.9, "centre_eV": -11.12, "lower_mark_eV": -11.3, "upper_mark_eV": -10.3}, "Co 3d": {"electrons_per_atom": 6.9, "centre_eV": -4.25, "lower_mark_eV": -6.1, "upper_mark_eV": -1.0}, "O 2p": {"electrons_per_atom": 5.1, "centre_eV": -2.53, "lower_mark_eV": -5.4, "upper_mark_eV": -0.7}}, "shares_within_0.3_eV_of_the_valence_band_top_percent": {"O 2p": 68, "Co 3d": 27, "Ba 5d": 1, "the rest": 4}, "shares_within_0.3_eV_of_the_conduction_band_bottom_percent": {"O 2p": 50, "Co 3d": 40, "Ba 5d": 5, "the rest": 5}, "shares_of_the_highest_filled_state_percent": {"O 2p": 67, "Co 3d": 28, "Ba 5d": 1, "the rest": 3}, "shares_of_the_lowest_empty_state_percent": {"Co 3d": 44, "O 2p": 43, "Ba 5d": 8, "the rest": 5}}, "structure": {"cell": {"a": 5.894, "b": 9.782, "c": 5.246}, "sites": [["Ba", "4c", 0, 0.1805, 0.25], ["Co", "4c", 0, 0.5438, 0.25], ["O", "4c", 0, 0.7268, 0.25], ["O", "8e", 0.2927, 0, 0]], "relaxed_in": "r²SCAN+U (U = 2.3 eV on Co)", "starting_structure": "a calculated one from the Alexandria database"}, "ground_state": {"method": "r²SCAN+U", "program": "our DFT code", "energy_above_hull_meV_per_atom": 122, "magnetic_order": "antiferromagnetic"}, "notes_on_the_results": {"notes": ["The highest energy at which Ba 5p holds most of the states is −10.78 eV, and the next band begins 4.45 eV above that.", "The remaining notes are on the crystal's structure and ground state.", "The crystal's relaxation began in space group P2_1/m with 10 atoms in the primitive cell, and ended within 0.03 Å of the higher symmetry of space group Cmcm.", "The crystal lies 122 meV per atom above another structure of this formula, one from the Materials Project in space group P6_3/mmc.", "The electrons with a U may settle in several states, and this is the lowest that a search found in this cell."]}, "run_times": {"this_property": ["Our DFT code, r²SCAN+U single point with density of states, 2 runs (10 atoms, 5×5×5 k-mesh, 11×11×11 k-mesh for the density of states, spin-polarised): 52 to 54 s each on 16 vCPUs (AMD EPYC).", "Of these, the runs added for the analysis of the shells (methods run: r²SCAN+U) used 14 vCPU-minutes.", "Of these, the runs added for the analysis of the band edges (methods run: r²SCAN+U) used 14 vCPU-minutes.", "A calculation may also rest on runs that weren't added for it."]}}